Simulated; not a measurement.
{"formula": "InSiSe3", "space_group": "P-31m", "property": "band gap under pressure", "method": {"name": "r²SCAN+rVV10, from cells of slightly less and more volume with the shape and atoms relaxed, at 0 K", "program": "dft", "known_error": "In our tests of r²SCAN on nine mostly stiff crystals without moments, the gap's dE/d ln V was on average 1.0 eV from the measured one and its dE/dP 7 meV per GPa, though a soft crystal's error per GPa can be many times that."}, "notes": ["Its molecules, chains or layers are only weakly bound to one another, so the modulus, and any slope per GPa, is rough.", "The remaining notes are on the crystal's structure and ground state.", "The gap in r²SCAN+rVV10 is typically 20 to 30% too narrow, by our tests."], "values": {"gap_slope_with_pressure_meV_per_GPa": -58.5, "gap_slope_with_log_volume_eV": 1.52, "least_direct_gap_slope_with_log_volume_eV": -1.25, "hydrostatic_bulk_modulus_GPa": 26.0}, "structure": {"cell": {"a": 6.519, "c": 6.788}, "sites": [["In", "2c", "1/3", "2/3", 0], ["Si", "2e", 0, 0, 0.1677], ["Se", "6k", 0.3361, 0, 0.2608]], "relaxed_in": "r²SCAN+rVV10", "starting_structure": "a calculated one, made by putting other elements into a structure from the Materials Project or the Crystallography Open Database and relaxing it with the learned potential PET-OMat"}, "ground_state": {"method": "r²SCAN+rVV10", "program": "dft", "energy_above_hull_meV_per_atom": 0, "band_gap_eV": 1.26, "magnetic_order": "none"}, "notes_on_the_results": {"notes": ["With 2% less and more volume (steps of 0.02 in ln V), and the shape and atoms relaxed, the pressure changes by +0.58 and −0.46 GPa, which is a bulk modulus of 26.0 GPa. Each 1% of volume changes a by 0.13% and c by 0.74%.", "The r²SCAN+rVV10 gap changes by −31 meV when squeezed and by +30 meV when stretched, so dE/d ln V is 1.52 eV and dE/dP is −58.5 meV per GPa.", "The least direct gap changes by +29 meV when squeezed and by −21 meV when stretched, so its dE/d ln V is −1.25 eV and its dE/dP is 47.9 meV per GPa."]}, "run_times": {"this_property": ["r²SCAN+rVV10 relaxation in a fixed cell, 5 runs (10 atoms, 192 k-points): from 14 s (1 step) to 33 s (5 steps) on 16 vCPUs, summing to 1.8 min.", "r²SCAN+rVV10 single point with band energies, 3 runs (10 atoms, 4×4×4 k-mesh): from 8 s (bands at 20 k-points) to 10 s (bands at 34 k-points) on 4 vCPUs (AMD EPYC), summing to 28 s.", "Together these used 31 vCPU-minutes."]}}